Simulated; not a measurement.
{"formula": "Pd3Au2Sn", "space_group": "Cmmm", "property": "plasma frequency and Fermi velocity", "method": {"name": "r²SCAN", "program": "The DFT code and BoltzTraP2 26.3.1", "known_error": "In our tests on 28 metals, its plasma frequencies missed the measured ones by 13% in the median and were mostly too high, most of all in the magnets Fe and FeSn, at 1.7 and 2.6 times the measured."}, "notes": ["BoltzTraP2 interpolated the bands from 478 irreducible k-points. The sums over the Fermi surface are at 300 K, without spin–orbit coupling. The plasma frequency is Drude's, unscreened. All electrons are taken to have one mean free path λ, which isn't calculated. Correlations that make electrons heavier are left out."], "structure": {"cell": {"a": 4.72, "b": 14.2, "c": 5.972}, "sites": [["Pd", "4k", 0, 0, 0.2516], ["Pd", "8n", 0, 0.3272, 0.2609], ["Au", "2b", 0.5, 0, 0], ["Au", "2c", 0.5, 0, 0.5], ["Au", "4i", 0, 0.1643, 0], ["Sn", "4j", 0, 0.1592, 0.5]], "relaxed_in": "r²SCAN", "starting_structure": "a calculated one from the Alexandria database"}, "values": {"plasma_frequency_eV": 5.25, "rms_fermi_velocity_1e5_m_per_s": 7.54, "resistivity_times_mean_free_path_1e-16_ohm_m2": 14.2, "lowest_plasma_frequency_eV": 4.69, "highest_plasma_frequency_eV": 5.9, "resistivity_times_mean_free_path_along_best_axis_1e-16_ohm_m2": 11.1, "resistivity_times_mean_free_path_along_worst_axis_1e-16_ohm_m2": 18.0}, "ground_state": {"method": "r²SCAN", "program": "dft", "energy_above_hull_meV_per_atom": 32, "magnetic_order": "none"}, "notes_on_the_results": {"notes": ["The plasma frequency is 5.90 eV along a, 5.11 along b and 4.69 along c, with a root mean square of 5.25. On their own k-mesh, these sums have 0.31 states per eV and atom at the Fermi level.", "The resistivity times λ is 11.1 × 10⁻¹⁶ Ω m² along a, 15.1 along b and 18.0 along c, with a harmonic mean of 14.2."]}, "run_times": {"this_property": ["r²SCAN single point with band energies, 5 runs (12 atoms, 216 k-points): from 8 s (bands at 80 k-points) to 35 s (bands at 478 k-points) on 16 vCPUs, summing to 85 s.", "BoltzTraP2, band interpolation and Boltzmann transport, 3 runs (12 atoms, 6 bands): from 6 s (80 irreducible k-points) to 9 s (478 irreducible k-points) on 4 vCPUs (Intel Xeon), summing to 22 s.", "Together these used 24 vCPU-minutes."]}}